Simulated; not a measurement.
{"molecule": "GeH3Et", "what": "How ethylgermane ionises, takes up an electron and breaks into ions, in the gas", "formula": "C2H8Ge", "ligands": {"Et": "ethyl"}, "about": "Each species is calculated as one molecule in vacuum, in its lowest form found. Molecules are chosen to fill series, and some have never been made.", "series": ["The ions of MH3Et, in the gas", "The ions of GeEtX3, in the gas", "The ions of GeH3X, in the gas", "The ions of GeHₙEt, in the gas", "The ions of GeH₄₋ₙEtₙ, in the gas", "Ions by the loss of H from MH3Et, in the gas", "Ions by the loss of X from GeEtX3, in the gas", "Ions by the loss of H from GeH3X, in the gas", "Ions by the loss of H from GeHₙEt, in the gas", "Ions by the loss of H from GeH₄₋ₙEtₙ, in the gas", "Ions by the loss of Et from MH3Et, in the gas", "Ions by the loss of Et from GeEtX3, in the gas", "Ions by the loss of X from GeH3X, in the gas", "Ions by the loss of Et from GeHₙEt, in the gas", "Ions by the loss of Et from GeH₄₋ₙEtₙ, in the gas"], "method": {"program": "PySCF 2.15.1, with density fitting. Our own code converges most of its orbitals, by direct minimisation, moves the atoms, and does some of its sums in a faster order.", "structures": "Relaxed in ωB97X-D3(BJ) and def2-TZVP (def2-SVP on C and H past 12 atoms), with core potentials beyond Kr, and with diffuse s and p functions for an anion. Differences of its forces gave the harmonic vibrations. Hirshfeld's charges and spins rest on spherical, spin-restricted Hartree–Fock atoms in their ground configurations, with fractional fillings.", "search": "A neutral's shapes, conformers and spins were searched with the learned potential OrbMol-v2, and then with DFT. Each ion was relaxed in its likely spins, first in def2-SVP, from the neutral's structure, from forms that the potential proposed and, with up to 8 atoms, from stretched and bent ones. It's the lowest form that any start reached, even if its bonds changed. Other isomers weren't searched for, and may lie lower. For GeH3Et⁺, a low form with other bonds that the search had passed over was then tried in ωB97M-V. Whatever its spin, such a further form is given only if, with the shared terms, it's over 0.05 eV below the first in ωB97M-V, and below it in another functional too.", "energies": "Differences of single points on those structures, with all electrons and scalar relativity (X2C), in x2c-TZVPPall with diffuse s, p and d functions (on H, x2c-TZVPall with a diffuse s). Each electronic state is the lowest found in ωB97X-D3(BJ), and the other methods start from it. Open shells are unrestricted, and so is a singlet where that was found to lower it. The main method is ωB97M-V, whose VV10 term is added after convergence, and B2GP-PLYP is a double hybrid. Each species has the spin that is lowest in ωB97M-V, unless all three other functionals put another lower. PBE0, and r²SCAN more so, tend to spread a hole or an extra electron too widely, which makes such ions too stable. An anion counts only if it holds its electron, in ωB97M-V and at its own structure, since the energy of one that doesn't depends on the basis.", "CCSD(T)": "On BHandHLYP's determinant of the same state, in x2c-QZVPPall with diffuse s to f functions (on H, x2c-TZVPPall with diffuse s and p). The empty orbitals are cut to the natural ones with fillings over about 10⁻⁴, and MP2 adds the rest. The valence is correlated, with the outer core of groups 1 to 12 and the filled d shell of groups 13 and 14. It isn't extrapolated to a complete basis.", "shared_terms": "Every method's value includes the same spin–orbit shift, from two-component X2C with Boettger's screening, in a split-valence basis, with 30% exact and 70% non-collinear Slater exchange, whose spin part is scaled where a transition metal's spin would otherwise change. In tests that scaling itself lowered a state by up to 0.14 eV (2% of an ionisation energy), and which states had it isn't recorded. The shift can also miss much of a degenerate level's lowering, which matters most in small radicals of heavy metals. Adiabatic values and thresholds are for 0 K, with the same unscaled zero-point energies. Vertical ones have none. An affinity is positive where the anion lies below the neutral.", "neutrals_whose_search_was_refined_in_PBE0-D3(BJ)_in_dft": ["GeH3Et", "GeH2Et", "GeH3", "C2H5"]}, "checks_against_measurements": ["On 58 measured vertical ionisation energies of main-group molecules (all closed-shell, and mostly halides, hydrides and organics), ωB97M-V is off by a mean of 0.14 eV (1.3%), which passes the limit of 3% that was set beforehand, as do its trends. It had no case like this one, so this counts as unchecked.", "On 34 measured adiabatic ionisation energies of main-group molecules (mostly small hydrides, halides and alkyls, and none of Ga, In, Sn or Zn), ωB97M-V is off by a mean of 0.16 eV (1.6%), which passes the limit of 3% that was set beforehand, as do its trends. It had no case like this one, so this counts as unchecked.", "On 16 measured thresholds of dissociative ionisation (of halomethanes, three hydrides and three carbonyls), ωB97M-V is off by a mean of 0.25 eV (2.1%), which passes the limit of 3% that was set beforehand, as do its trends. It had no case like this one, so this counts as unchecked.", "Vertical affinities and the other thresholds have no check of their own."], "check_of_the_search": "120 of these molecules, of up to 25 atoms, were drawn at random and calculated again from other starts, with twice the search. Of 63 main-group ones, 59 kept their ionisation energies and adiabatic affinity within 0.05 eV (about 0.5% of an ionisation energy), and in 1 a value changed by over 0.2 eV or only one search found the ion. Of 57 with a transition metal, 54 kept their ionisation energies and adiabatic affinity within 0.05 eV (about 0.5% of an ionisation energy), and in none a value changed by over 0.2 eV or only one search found the ion.", "check_in_a_second_code": "Psi4 1.11 repeated ωB97M-V's single points for 56 small molecules drawn at random, from its own first guess and with no search for the electronic state. Of 99 adiabatic ionisation energies and affinities, 88 agree within 0.02 eV (about 0.2% of an ionisation energy, or 1% of an affinity), and 9 differ by over 0.1 eV. In 8 of those Psi4's total energies are the higher, as they would be if it stopped in a higher state. The median difference is 0.3 meV. ", "ionisation": {"vertical_ionisation_energy": {"eV": {"ωB97M-V": 10.51, "PBE0-D3(BJ)": 10.36, "r²SCAN-D4": 10.25, "B2GP-PLYP-D3(BJ)": 10.52, "CCSD(T)": 10.64}, "agreement": "They agree on its sign, and span 0.39 eV (4% of ωB97M-V's).", "of_which_eV": {"spin–orbit": 0.0}}, "adiabatic_ionisation_energy": {"eV": {"ωB97M-V": 9.38, "PBE0-D3(BJ)": 9.28, "r²SCAN-D4": 9.2, "B2GP-PLYP-D3(BJ)": 9.38, "CCSD(T)": 9.54}, "agreement": "They agree on its sign, and span 0.34 eV (4% of ωB97M-V's).", "of_which_eV": {"zero-point": -0.09, "spin–orbit": 0.0}}, "the_ion's_relaxation_from_the_neutral's_structure_in_ωB97M-V_eV": -1.05, "the_orbital_that_is_emptied_in_ωB97M-V": {"percent_on": {"C 2p": 50, "H 1s": 24, "Ge 4p": 22}, "rms_radius_Å": 1.8, "without_that_electron_it_is_a": "doublet"}}, "attachment": {"notes": ["At the neutral's structure, GeH3Et⁻ isn't bound in these calculations, so no vertical affinity is given.", "No form of GeH3Et⁻ was found that holds its electron and lies less than 1 eV above GeH3Et, in ωB97X-D3(BJ) and without zero-point energy."]}, "breaking": {"a_threshold_is": "The least energy that an electron has to bring, for two parts at rest in their lowest forms. An ion can appear later than that, since no barrier or rate of breaking is calculated, and attachment happens only at the molecule's resonances, which aren't calculated either. A negative threshold means that the step gives out energy. To break a bond into neutrals or an ion pair, an electron usually has to excite the molecule first, which can take several eV more than the energy given. Only the breaks that are listed were calculated, and another, such as one within a ligand or the loss of H2 or HX, may need less.", "breaks": [{"parts": [{"species": "GeH2Et", "name": "ethyldihydridogermanium", "spins": {"GeH2Et": "doublet", "GeH2Et⁺": "singlet", "GeH2Et⁻": "singlet"}, "in_ωB97M-V_eV": {"adiabatic ionisation energy": 7.12, "adiabatic electron affinity": 1.48}}, {"species": "H", "name": "hydrogen atom", "spins": {"H": "doublet", "H⁺": "singlet", "H⁻": "singlet"}, "in_ωB97M-V_eV": {"adiabatic ionisation energy": 13.45, "adiabatic electron affinity": 0.76}}], "thresholds": [{"bond dissociation energy at 0 K": "GeH3Et → GeH2Et + H", "eV": {"ωB97M-V": 3.57, "PBE0-D3(BJ)": 3.46, "r²SCAN-D4": 3.47, "B2GP-PLYP-D3(BJ)": 3.53, "CCSD(T)": 3.62}, "agreement": "They agree on its sign, and span 0.16 eV (4% of ωB97M-V's).", "of_which_eV": {"zero-point": -0.25, "spin–orbit": 0.0}}, {"dissociative ionisation": "e⁻ + GeH3Et → GeH2Et⁺ + H + 2 e⁻", "eV": {"ωB97M-V": 10.69, "PBE0-D3(BJ)": 10.64, "r²SCAN-D4": 10.78, "B2GP-PLYP-D3(BJ)": 10.65, "CCSD(T)": 10.83}, "agreement": "They agree on its sign, and span 0.19 eV (2% of ωB97M-V's).", "of_which_eV": {"zero-point": -0.25, "spin–orbit": 0.0}, "dissociation_energy_of_GeH3Et⁺_into_these_in_ωB97M-V_eV": 1.31}, {"dissociative ionisation": "e⁻ + GeH3Et → GeH2Et + H⁺ + 2 e⁻", "eV": {"ωB97M-V": 17.02, "PBE0-D3(BJ)": 17.1, "r²SCAN-D4": 17.08, "B2GP-PLYP-D3(BJ)": 17.11, "CCSD(T)": 17.22}, "agreement": "They agree on its sign, and span 0.20 eV (1% of ωB97M-V's).", "of_which_eV": {"zero-point": -0.25, "spin–orbit": 0.0}, "dissociation_energy_of_GeH3Et⁺_into_these_in_ωB97M-V_eV": 7.64}, {"dissociative attachment": "e⁻ + GeH3Et → GeH2Et⁻ + H", "eV": {"ωB97M-V": 2.09, "PBE0-D3(BJ)": 2.07, "r²SCAN-D4": 2.07, "B2GP-PLYP-D3(BJ)": 2.15, "CCSD(T)": 2.14}, "agreement": "They agree on its sign, and span 0.08 eV (4% of ωB97M-V's).", "of_which_eV": {"zero-point": -0.32, "spin–orbit": 0.0}}, {"dissociative attachment": "e⁻ + GeH3Et → GeH2Et + H⁻", "eV": {"ωB97M-V": 2.8, "PBE0-D3(BJ)": 2.87, "r²SCAN-D4": 2.79, "B2GP-PLYP-D3(BJ)": 3.02, "CCSD(T)": 2.9}, "agreement": "They agree on its sign, and span 0.23 eV (8% of ωB97M-V's).", "of_which_eV": {"zero-point": -0.25, "spin–orbit": 0.0}}, {"ion pair": "e⁻ + GeH3Et → GeH2Et⁺ + H⁻ + e⁻", "eV": {"ωB97M-V": 9.92, "PBE0-D3(BJ)": 10.06, "r²SCAN-D4": 10.1, "B2GP-PLYP-D3(BJ)": 10.15, "CCSD(T)": 10.11}, "agreement": "They agree on its sign, and span 0.23 eV (2% of ωB97M-V's).", "of_which_eV": {"zero-point": -0.25, "spin–orbit": 0.0}}]}, {"parts": [{"species": "GeH3", "name": "germyl radical", "spins": {"GeH3": "doublet", "GeH3⁺": "singlet", "GeH3⁻": "singlet"}, "in_ωB97M-V_eV": {"adiabatic ionisation energy": 7.9, "adiabatic electron affinity": 1.63}}, {"species": "C2H5", "name": "ethyl radical", "spins": {"C2H5": "doublet", "C2H5⁺": "singlet", "C2H5⁻": "singlet"}, "in_ωB97M-V_eV": {"adiabatic ionisation energy": 7.99, "adiabatic electron affinity": -0.24}}], "thresholds": [{"bond dissociation energy at 0 K": "GeH3Et → GeH3 + C2H5", "eV": {"ωB97M-V": 3.14, "PBE0-D3(BJ)": 3.05, "r²SCAN-D4": 2.88, "B2GP-PLYP-D3(BJ)": 3.15, "CCSD(T)": 3.19}, "agreement": "They agree on its sign, and span 0.31 eV (10% of ωB97M-V's).", "of_which_eV": {"zero-point": -0.25, "spin–orbit": 0.0}}, {"dissociative ionisation": "e⁻ + GeH3Et → GeH3⁺ + C2H5 + 2 e⁻", "eV": {"ωB97M-V": 11.03, "PBE0-D3(BJ)": 11.07, "r²SCAN-D4": 11.03, "B2GP-PLYP-D3(BJ)": 11.05, "CCSD(T)": 11.16}, "agreement": "They agree on its sign, and span 0.13 eV (1% of ωB97M-V's).", "of_which_eV": {"zero-point": -0.22, "spin–orbit": 0.0}, "dissociation_energy_of_GeH3Et⁺_into_these_in_ωB97M-V_eV": 1.66}, {"dissociative ionisation": "e⁻ + GeH3Et → GeH3 + C2H5⁺ + 2 e⁻", "eV": {"ωB97M-V": 11.13, "PBE0-D3(BJ)": 11.22, "r²SCAN-D4": 11.16, "B2GP-PLYP-D3(BJ)": 11.23, "CCSD(T)": 11.28}, "agreement": "They agree on its sign, and span 0.15 eV (1% of ωB97M-V's).", "of_which_eV": {"zero-point": -0.21, "spin–orbit": 0.0}, "dissociation_energy_of_GeH3Et⁺_into_these_in_ωB97M-V_eV": 1.76}, {"dissociative attachment": "e⁻ + GeH3Et → GeH3⁻ + C2H5", "eV": {"ωB97M-V": 1.51, "PBE0-D3(BJ)": 1.48, "r²SCAN-D4": 1.3, "B2GP-PLYP-D3(BJ)": 1.62, "CCSD(T)": 1.58}, "agreement": "They agree on its sign, and span 0.32 eV (21% of ωB97M-V's).", "of_which_eV": {"zero-point": -0.31, "spin–orbit": 0.0}}, {"dissociative attachment": "e⁻ + GeH3Et → GeH3 + C2H5⁻", "eV": {"ωB97M-V": 3.38, "PBE0-D3(BJ)": 3.44, "r²SCAN-D4": 3.32, "B2GP-PLYP-D3(BJ)": 3.49, "CCSD(T)": 3.41}, "agreement": "They agree on its sign, and span 0.17 eV (5% of ωB97M-V's).", "of_which_eV": {"zero-point": -0.29, "spin–orbit": 0.0}}, {"ion pair": "e⁻ + GeH3Et → GeH3⁻ + C2H5⁺ + e⁻", "eV": {"ωB97M-V": 9.5, "PBE0-D3(BJ)": 9.64, "r²SCAN-D4": 9.59, "B2GP-PLYP-D3(BJ)": 9.71, "CCSD(T)": 9.67}, "agreement": "They agree on its sign, and span 0.21 eV (2% of ωB97M-V's).", "of_which_eV": {"zero-point": -0.27, "spin–orbit": 0.0}}]}], "notes": ["In ωB97M-V the lowest dissociative ionisation here is e⁻ + GeH3Et → GeH2Et⁺ + H + 2 e⁻, at 10.69 eV. It's the lowest in the other methods too.", "In ωB97M-V the lowest dissociative attachment here is e⁻ + GeH3Et → GeH3⁻ + C2H5, at 1.51 eV. It's the lowest in the other methods too."]}, "structures": [{"species": "GeH3Et", "spin": "singlet", "in_ωB97X-D3(BJ)": {"parts": [{"part": "Ge", "count": 1, "Hirshfeld_charge_e": 0.27}, {"part": "H", "count": 3, "distances_Å": {"Ge–H": 1.538}, "Hirshfeld_charge_e": -0.07}, {"part": "Et", "count": 1, "distances_Å": {"Ge–C": 1.956}, "Hirshfeld_charge_e": -0.08}], "angles_degrees": {"C–Ge–H": [110, 111], "H–Ge–H": [108, 109]}, "zero_point_energy_eV": 2.428, "atoms_Å": "Ge 0.000 0.000 0.000; H 1.157 0.878 0.506; H -0.520 0.599 -1.318; H 0.538 -1.412 -0.279; C -1.988 1.361 1.617; C -1.437 -0.036 1.326; H -1.207 2.023 2.003; H -2.392 1.824 0.713; H -2.791 1.329 2.359; H -2.228 -0.693 0.954; H -1.048 -0.496 2.238"}}, {"species": "GeH3Et⁺", "spin": "doublet", "⟨S²⟩_in_ωB97M-V": 0.75, "starts_relaxed": {"by the learned potential": 20, "by DFT": 3}, "in_ωB97X-D3(BJ)": {"parts": [{"part": "Ge", "count": 1, "Hirshfeld_charge_e": 0.54, "Hirshfeld_spin": 0.27}, {"part": "H", "count": 3, "distances_Å": {"Ge–H": 1.519}, "Hirshfeld_charge_e": 0.01, "Hirshfeld_spin": 0.02}, {"part": "Et", "count": 1, "distances_Å": {"Ge–C": 2.278}, "Hirshfeld_charge_e": 0.43, "Hirshfeld_spin": 0.68}], "angles_degrees": {"C–Ge–H": [98, 99], "H–Ge–H": [118]}, "zero_point_energy_eV": 2.341, "atoms_Å": "Ge 0.000 0.000 0.000; H -0.590 -0.466 1.319; H -0.590 -0.570 -1.278; H 1.456 0.433 -0.017; C -2.395 1.859 -0.075; C -0.937 2.075 -0.083; H -2.766 1.408 0.847; H -2.765 1.334 -0.957; H -2.837 2.876 -0.117; H -0.452 2.361 -1.018; H -0.452 2.434 0.826"}}], "run_times": ["ωB97X-D3(BJ) relaxations of a neutral species, with its vibrations, and its single points in four functionals and with spin–orbit coupling, and its ions at that structure, its Hartree–Fock orbitals and its dipole in small fields, in PySCF, 5 runs (1 to 11 atoms): 6 to 421 s each on 4 vCPUs (AMD EPYC).", "CCSD(T) in a quadruple-zeta basis, in PySCF, 9 runs (10 to 11 atoms): 69 to 471 s each on 8 vCPUs (AMD EPYC, Intel Xeon).", "search over the ions' shapes, conformers and spins, with the learned potential OrbMol-v2, 4 runs (4 to 11 atoms): 16 to 40 s each on 4 vCPUs (AMD EPYC).", "ωB97X-D3(BJ) relaxations of a cation, with its vibrations, and its single points in four functionals and with spin–orbit coupling, in PySCF, 6 runs (1 to 11 atoms): 4 to 628 s each on 4 vCPUs (AMD EPYC).", "ωB97X-D3(BJ) relaxations of an anion, in PySCF (11 atoms): 189 s on 4 vCPUs (AMD EPYC).", "ωB97X-D3(BJ) relaxations of an anion, with its vibrations, and its single points in four functionals and with spin–orbit coupling, in PySCF, 4 runs (1 to 10 atoms): 4 to 376 s each on 4 vCPUs (AMD EPYC, Intel Xeon).", "CCSD(T) in a quadruple-zeta basis, in PySCF, 9 runs (1 to 7 atoms): 4 to 39 s each on 4 vCPUs (AMD EPYC)."]}